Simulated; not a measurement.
{"film": "amorphous In–Ga–Zn oxide (In:Ga:Zn = 2:1:1)", "defect": "an oxygen vacancy", "series": "Oxygen vacancies in amorphous In–Ga–Zn oxide (In:Ga:Zn = 2:1:1), from site to site", "method": "Plane-wave PAW DFT in our DFT code, at the one k-point (¼, ¼, ¼) and at the film's own fixed lattice. r²SCAN found the structures, with the middle of a smooth cutoff at 330 eV in the searches and then at 540 eV. HSE06, DD-PBE0 and HISS are single points at those structures, at 510 eV. DD-PBE0 has 1/ε∞ = 0.267 of exact exchange, by the film's calculated ε∞, and HISS is a double range-separated hybrid. An even number of electrons was relaxed without spin, and then tested for a lower magnetic state in r²SCAN, but in the hybrids only at saddles with a narrow gap. \"HSE06, relaxed\" is no single point, but has each structure converged again in HSE06. At each charge DFT relaxed starting structures about the site, and for a full shell that stayed there a learned potential proposed more. The lowest form at the site was taken, which needn't be the lowest in the cell. Where hops were searched, it then settled, step by step, into any lower minimum that it reaches with its electrons kept, either over less than 0.2 eV or, if that minimum is no hop away, by a way no higher than its lowest hop. Values are for the settled form unless they say otherwise. A vacancy lies at that O site of the perfect film which is left over when all O are matched to those by the least movement, so it can move while trapped electrons stay on some of the same metals. An ionised one often settles at another site, and its main level then includes that move. Annealing, which wasn't done, would let an ionised one find lower sites and the glass close up further about it, and so raise its levels. A formation energy has the Fermi level at the conduction edge, counts O from ½O₂ and H from ½H₂ at rest, and has Kumagai and Oba's correction for a charge's images. A level (q/q′) is the Fermi level at which those charges tie. Levels are counted from the same method's conduction edge in the perfect cell, with its atoms at rest, so a negative one is in the gap and a positive one in the band. That edge is at Γ, from a 2×2×2 mesh. Electrons that spread over more than a quarter of the atoms are the band's, and give no value. Atoms' shares and charges, lengths and harmonic wavenumbers are r²SCAN's. A free energy adds the ideal gas and three modes for each atom that comes or goes, and no other change in the film's vibrations or edges. To see whether the glass itself had relaxed, each full shell's form was undone, with any missing O put back in the best of up to 25 holes. A form one hop away wasn't, and may include such a gain. It's the end of one of the lowest few hops, and others may end lower. In, Ga and Zn count as bonded to O within 2.65, 2.35 and 2.5 Å, and to H within 2.45, 2.2 and 2.25. A bond to O is broken or made if it passes that by 0.15 Å on both sides. Coordinates are in Å from the O, the vacant site, the H or the middle of two H.", "film's_making": "The film is modelled by 8 cubic, periodic and stoichiometric cells of 171 atoms, with no surface and no hydrogen of their own. A learned potential cooled each from a melt, at 10 K/ps from 1,900 to 700 K, at no pressure. r²SCAN relaxed the cells to zero pressure, though a cube keeps a shear stress of about 1 GPa, and aged them: it put a vacancy (neutral, and +2) or a proton at each O, or a hydride beside each metal atom, relaxed, undid that and relaxed again, and kept any form that was over 0.04 eV lower with no O–O or metal–metal bond. A wider search can still find lower ones. A sputtered or ALD film isn't made so, and its structure may differ.", "known_errors": "At 34 sites r²SCAN's search was repeated with twice the effort and another seed. Of their 60 forms, 49 kept their energy within 0.05 eV. Seven came out lower, by up to 0.4 eV (about 30% of r²SCAN's gap), and four higher, by up to 0.75. Forms in five compositions were relaxed again in cells eight times as large, in r²SCAN at the lower cutoff and with no new search. Some bare vacancies then gave their electrons to the band, and fell by 0.4 to 1.5 eV (30% of r²SCAN's gap or more), so the small cell can hold forms that a film wouldn't. They were all three neutral ones whose filled level lay within 0.3 eV of the conduction edge, three of 13 from there to 0.7, and seven of nine at +1 within 0.6, but none of 13 deeper forms. With electrons kept at the defect, 39 levels moved by 0.05 eV (root mean square; 4% of that gap), and 81 formation energies by 0.06, but 20 others, in which more than five atoms move over 0.5 Å, by 0.18 (15%). At the same structures, 16 r²SCAN levels differed in VASP by 0.04 eV, and 40 formation energies by 0.07 (root mean squares; 3 and 5% of the gap). From each method's conduction edge, 29 levels lay on average 0.57 eV higher in r²SCAN than in the RPA with G₀W₀'s edge, and 0.40 higher in HSE06 (19 and 14% of G₀W₀'s gap). DD-PBE0's and HISS's differed from the RPA's by 2 and 5% of it (root mean squares), though their gaps are 17% wider. Where the ionised vacancy barely stays at its site, how far it settles depends on the search. ", "lab_check": "We found no measured thermodynamic level or formation energy of this defect in an amorphous film, so those and their trends with composition are unchecked. In crystalline ZnO, each method makes the vacancy deep, with no stable +1 charge, as is observed. Its filled level's depth there was 32% (1.0 eV) less than its absorption peak's energy in HSE06, which misses our bar of 0.8 eV, and 9 to 11% less in DD-PBE0 and HISS. With no bar set, 53 neutral vacancies' filled levels in amorphous InGaZnO₄ were compared with the mean optical depths of states in two sorts of transistor, which were put down to vacancies only by comparison with DFT. On average HSE06's were 17 and 31% too shallow, DD-PBE0's 36 and 13% too deep, and HISS's within 15%. HSE06's gap of amorphous InGaZnO₄ is 21% under measured ones, and DD-PBE0's and HISS's are 8 to 9% over.", "cell": {"atoms": "In36 Ga18 Zn18 O99", "side_Å": 13.0, "film's_density_g/cm³": 6.1}, "site": "cell 6, site 131 (In3), an O that was chosen at random, apart from its cell's others", "that_O_in_the_perfect_film": {"its_metals_(and_how_many_O_each_has)": "In at 2.02 Å (5 O), In at 2.06 Å (6 O), In at 2.12 Å (6 O)", "Bader_charge_e": -1.26, "electron's_potential_energy_over_the_mean_at_O_eV": 0.19, "atoms_within_3.5_Å_xyz": "O 0.00 0.00 0.00; In -1.65 -1.02 -0.56; In 0.19 2.01 -0.36; In 0.26 -0.32 2.08; O 1.31 1.70 1.52; O -0.16 -2.66 -0.59; O -1.61 -1.60 1.54; In 1.77 -2.45 0.23; O 2.19 -1.12 1.78; O -1.70 2.09 -1.47; O 1.54 1.72 -2.15; O 2.03 -1.75 -1.83; O -1.13 2.82 1.23; Ga 0.29 -2.29 -2.47; O -1.61 -1.67 -2.58"}, "cell's_gap_eV": {"r²SCAN": 1.04, "HSE06": 2.12, "DD-PBE0": 2.97, "HISS": 3.05, "HSE06, relaxed": 2.19}, "calculated_static_permittivity_in_the_correction": 13.8, "charges": [{"charge": "+2", "starting_structures": "27, of which 2 went to another place or bonding", "has_settled_at_another_O_site": {"its_metals_(and_how_many_O_each_has)": "Ga at 1.97 Å (5 O), In at 2.10 Å (5 O), In at 2.21 Å (6 O), In at 2.22 Å (5 O)", "Bader_charge_e": -1.3, "electron's_potential_energy_over_the_mean_at_O_eV": 0.19}, "from_the_chosen_site_Å": 2.73, "film's_change": {"furthest_move": "O by 2.27 Å", "move_over_0.5_Å": "3 O", "bonds_broken": "2 In–O and 1 Ga–O", "bonds_made": "3 In–O"}, "atoms_within_3.5_Å_xyz": "In 1.96 0.42 0.80; O 0.78 -0.93 1.87; O 0.35 2.17 0.52; In -1.57 1.63 -0.01; O -2.27 -0.54 -0.02; Ga 0.62 0.50 -2.23; In -1.33 -1.03 1.87; O -1.14 1.12 -2.00; O 0.06 -1.32 -2.24; O 2.15 0.83 -1.27; O -1.53 1.21 2.18; In -2.20 -1.09 -2.19", "formation_energy_eV": {"r²SCAN": 2.46, "HSE06": 2.64, "DD-PBE0": 3.41, "HISS": 3.71, "HSE06, relaxed": 2.73}, "of_which_the_images'_correction_in_r²SCAN_eV": 0.42, "a_lower_form_one_hop_away": {"hop": "the vacancy moves", "barrier_in_r²SCAN_eV": 1.14, "formation_energy_eV": {"r²SCAN": 1.99, "HSE06": 2.01, "DD-PBE0": 2.77, "HISS": 2.92, "HSE06, relaxed": 2.1}}, "formation_energy_at_the_chosen_site,_before_it_settles_eV": {"r²SCAN": 2.89, "HSE06": 3.01, "DD-PBE0": 3.77, "HISS": 4.01, "HSE06, relaxed": 3.08}}, {"charge": "+1", "starting_structures": "4, of which 1 gave electrons to the conduction band", "trapped_electrons": {"of_the_highest_filled_level": "In with 4 O has 22% (and gains 0.33 e), In with 5 O has 9% (and gains 0.20 e)", "closest_of_those_metals": "In–In at 3.23 Å, against 3.56 in the perfect film"}, "film's_change": {"furthest_move": "In by 1.00 Å", "move_over_0.5_Å": "1 In and 1 O", "bonds_broken": "2 In–O", "bonds_made": "1 In–O"}, "trapped_electrons'_Kohn–Sham_level_eV": {"r²SCAN": -0.39, "HSE06": -0.84, "DD-PBE0": -1.58, "HISS": -1.3, "HSE06, relaxed": -0.95}, "formation_energy_eV": {"r²SCAN": 2.88, "HSE06": 2.87, "DD-PBE0": 3.29, "HISS": 3.63, "HSE06, relaxed": 2.9}, "of_which_the_images'_correction_in_r²SCAN_eV": 0.12}, {"charge": "0", "starting_structures": "32", "trapped_electrons": {"of_the_highest_filled_level": "In with 4 O has 23% (and gains 0.69 e), In with 5 O has 12% (and gains 0.35 e)", "closest_of_those_metals": "In–In at 2.87 Å, against 3.56 in the perfect film"}, "film's_change": {"furthest_move": "In by 0.45 Å"}, "atoms_within_3.5_Å_xyz": "In -1.50 -0.60 -0.56; In 0.03 1.81 -0.43; O 1.11 1.41 1.44; In 0.24 -0.48 2.25; O -0.13 -2.39 -0.49; O -1.55 -1.44 1.56; O 2.18 -1.16 1.77; O 1.50 1.60 -2.14; In 1.85 -2.51 0.23; O -1.79 2.22 -1.56; O -1.17 2.82 1.20; O 2.07 -1.78 -1.82; Ga 0.26 -2.24 -2.41; O -1.63 -1.62 -2.53", "trapped_electrons'_Kohn–Sham_level_eV": {"r²SCAN": -0.49, "HSE06": -1.03, "DD-PBE0": -1.79, "HISS": -1.51, "HSE06, relaxed": -1.13}, "formation_energy_eV": {"r²SCAN": 2.71, "HSE06": 2.5, "DD-PBE0": 2.55, "HISS": 2.95, "HSE06, relaxed": 2.5}}], "level_(+2/0)_from_the_conduction_edge_eV": {"r²SCAN": 0.12, "HSE06": -0.07, "DD-PBE0": -0.43, "HISS": -0.38, "HSE06, relaxed": -0.11}, "that_level_with_the_lower_forms_one_hop_away_eV": {"r²SCAN": 0.36, "HSE06": 0.24, "DD-PBE0": -0.11, "HISS": 0.01, "HSE06, relaxed": 0.2}, "stable_charge_at_the_conduction_edge,_before_any_hop": {"r²SCAN": "+2", "HSE06": "0", "DD-PBE0": "0", "HISS": "0", "HSE06, relaxed": "0"}, "those_methods_agree_on_it": false, "levels_with_every_charge_at_the_chosen_site_eV": {"(+2/0)": {"r²SCAN": -0.09, "HSE06": -0.26, "DD-PBE0": -0.61, "HISS": -0.53, "HSE06, relaxed": -0.29}, "(+2/+1)": {"r²SCAN": -0.01, "HSE06": -0.14, "DD-PBE0": -0.49, "HISS": -0.37, "HSE06, relaxed": -0.18}, "(+1/0)": {"r²SCAN": -0.17, "HSE06": -0.37, "DD-PBE0": -0.74, "HISS": -0.69, "HSE06, relaxed": -0.4}}, "correlation_energy_U_there,_the_second_electron's_level_less_the_first's_eV": {"r²SCAN": -0.16, "HSE06": -0.23, "DD-PBE0": -0.25, "HISS": -0.31, "HSE06, relaxed": -0.23}, "notes": ["At charge +1, in r²SCAN, the highest filled level lies over the conduction edge or within 0.6 eV of it, so in a larger cell the band may take its electrons.", "In HSE06, HISS and relaxed HSE06, the other charge is the stable one after that hop."], "note_on_the_runs": "A run of rough relaxations has up to four, with the time of all and the steps of the longest.", "run_times": ["rough r²SCAN relaxations of a search, in our DFT code, 23 runs (170 to 171 atoms): 40 to 436 s each on 8 vCPUs (AMD EPYC).", "relaxations with a learned potential, and not DFT, 2 runs (170 atoms): 6 to 7 s each on one shared H100.", "r²SCAN relaxation and single point, in our DFT code, 5 runs (170 to 171 atoms): 256 to 374 s each on 8 vCPUs (AMD EPYC).", "single points in HSE06, DD-PBE0, HISS, with the search for lower states, in our DFT code, 5 runs (170 to 171 atoms): 41 to 94 s each on one H200.", "HSE06 relaxation and single point, in our DFT code, 5 runs (170 to 171 atoms): 21 to 43 s each on one H200.", "rough r²SCAN relaxations of a search, in our DFT code (170 atoms): 376 s on 4 vCPUs (Intel Xeon).", "the molecule O₂ in each method, in our DFT code (2 atoms): 291 s on 8 vCPUs (AMD EPYC).", "r²SCAN force constants by finite differences, in our DFT code (171 atoms): 218 s on 8 vCPUs (AMD EPYC).", "single points in r²SCAN, HSE06, DD-PBE0, HISS, with the search for lower states, in our DFT code (171 atoms): 135 s on one H200.", "single points in HSE06, with the search for lower states, in our DFT code (171 atoms): 36 s on one H200."]}